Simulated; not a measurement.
{"formula": "ScPtGa", "space_group": "Pnma", "property": "surface energy and work function", "of": {"face": "(0 0 1)", "termination": "Sc, with Pt at 0.88 Å beneath it as cut"}, "method": {"name": "r²SCAN on a slab", "program": "dft", "known_error": "In our r²SCAN tests, work functions were 0.2 eV too low on average and up to 0.7 (37 faces of 16 crystals), and five elements' mean surface energies within 21% of measurement; compounds' are untested."}, "notes": ["The surface stress is rough: in our test on one face of a metal, it went from 0.8 to 1.9 N/m with the mesh and the thickness.", "The cut breaks 21.8 Sc–Ga (2.97 to 3.01 Å), 21.8 Sc–Pt (2.99 to 3.27 Å), 7.3 Pt–Ga (2.53 Å) and 7.3 Sc–Sc (3.24 Å) bonds per nm², for the two new faces together.", "The slab is bare and stoichiometric. A learned potential (PET-OMat) chose its cut and starting positions, from which r²SCAN relaxed it. A reconstruction may have been missed, and no other thickness was tried.", "The values leave out spin–orbit coupling."], "values": {"surface_energy_J_per_m2": 1.69, "work_function_eV": 3.61, "tensile_surface_stress_averaged_over_directions_N_per_m": 1.0, "outer_atoms_move_out_from_slab_middle_A": {"Sc": -0.38}}, "structure": {"cell": {"a": 6.357, "b": 4.335, "c": 7.514}, "sites": [["Sc", "4c", 0.0094, 0.25, 0.2082], ["Pt", "4c", 0.2681, 0.25, 0.9081], ["Ga", "4c", 0.1874, 0.25, 0.5789]], "relaxed_in": "r²SCAN", "starting_structure": "a calculated one from the Materials Project", "slab": {"atoms": 24, "thickness_A": 15.0, "surface_cell": {"a": 4.34, "b": 6.36, "gamma": 90.0}}}, "ground_state": {"method": "r²SCAN", "program": "dft", "energy_above_hull_meV_per_atom": 0, "magnetic_order": "none"}, "run_times": {"this_property": ["The learned potential PET-OMat, first guess at the structure, which DFT may not use (12 atoms): 12 s on 4 vCPUs (AMD EPYC).", "The learned potential PET-OMat, screening and relaxations of candidate slabs, 3 runs (at most 112 atoms): from 39 s (1 face) to 3.0 min (13 faces) on 16 vCPUs (AMD EPYC), summing to 4.4 min.", "r²SCAN relaxation in a fixed cell (48 atoms, 20 k-points, cell with vacuum, 6 steps): 5 s on one H100 GPU.", "r²SCAN single point, 3 runs: from 2.9 min (12 atoms, 1,053 k-points) to 3.1 min (48 atoms, 48 k-points, cell with vacuum) on 4 vCPUs (Intel Xeon), summing to 9.0 min.", "r²SCAN single point, 3 runs: from 31 s (12 atoms, 1,144 k-points) to 59 s (24 atoms, 117 k-points, cell with vacuum) on 16 vCPUs (Intel Xeon), summing to 2.3 min.", "r²SCAN relaxation in a fixed cell, 2 runs (24 atoms, cell with vacuum, 5 steps): 32 s (45 k-points) and 56 s (54 k-points) on 16 vCPUs (Intel Xeon).", "Together these used 2.8 vCPU-hours and 5 s of an H100.", "These runs were for 3 cuts of its faces together."]}}